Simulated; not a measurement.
{"formula": "WO(P2O7)", "space_group": "C2/m", "property": "point defect", "of": {"defect": "interstitial W"}, "method": {"name": "r²SCAN+rVV10 supercell at one k-point, searched from several starting structures in PBEsol, corrected for its size, and set against HSE06's band edges", "program": "VASP 6.6.1, with our DFT code for the band edges and the permittivity, and pydefect 0.10.1 for the correction"}, "notes": ["Charges from +6 to +2 were calculated, in a supercell of 88 atoms whose images lie 9.5 Å apart. There, at one mean-value k-point, away from Γ, VASP relaxed 15 defect structures with PBEsol, and then, with r²SCAN+rVV10, the best at each charge that the defect held. A relaxation stops, often at its first step in the second functional, once it is predicted to gain under 4 meV more in the first or 8 meV in the second, and that gain is counted. One that runs out of steps may have up to 50 meV left. The size correction (after Kumagai and Oba) uses a static permittivity of 4.6 to 14.0 by axis.", "Each charge's spin was chosen at a k-point that splits degenerate levels, and in PBEsol unless another came close there, so a higher one may be the true one. Only its likeliest places were calculated, so a lower one may have been missed. Only the nearest neighbours are listed, so longer bonds may be left out.", "The remaining notes are on the crystal's structure and ground state.", "The gap in r²SCAN+rVV10 is typically 20 to 30% too narrow, by our tests."], "caution": "Some of these results are doubtful; see the notes after them.", "structure": {"cell": {"a": 15.392, "b": 5.148, "c": 6.901, "beta": 102.55}, "sites": [["W", "4i", 0.0996, 0, 0.2943], ["P", "4i", 0.3365, 0, 0.9531], ["P", "4i", 0.3406, 0, 0.3866], ["O", "4i", 0.0126, 0, 0.7554], ["O", "4i", 0.2424, 0, 0.3611], ["O", "4i", 0.24, 0, 0.8814], ["O", "4i", 0.3733, 0, 0.1872], ["O", "8j", 0.112, 0.2648, 0.1089], ["O", "8j", 0.1142, 0.2621, 0.5012]], "relaxed_in": "r²SCAN+rVV10", "starting_structure": "a calculated one from the Materials Project"}, "values": {"stable_charges": null, "transition_levels": null, "formation_energy_with_fermi_level_at_valence_band_top_eV": null, "formation_energy_with_fermi_level_in_mid_gap_eV": null}, "ground_state": {"method": "r²SCAN+rVV10", "program": "our DFT code", "energy_above_hull_meV_per_atom": 0, "magnetic_order": "none"}, "notes_on_the_results": {"notes": ["The band edges are HSE06's, by our DFT code, 3.6 eV apart. Aligned by the mean electrostatic potential, HSE06's valence-band top lies 0.76 eV below r²SCAN+rVV10's, and its conduction-band bottom 0.41 eV above r²SCAN+rVV10's, whose gap is 2.42 eV with the supercell's settings. These values leave out spin–orbit coupling, which hardly changes the ground state's gap. Unless it is said below, a deep level stays put while those edges move, so its depth changes by that edge's shift.", "The defect's levels aren't settled, since at a charge of +4 the whole cell rearranged. Started from the same rearrangement, the perfect supercell gains nothing that matters in PBEsol, so the rearrangement is the defect's own, and reaches too far for this cell.", "The study goes on without counting those runs of the defect, so none of the numbers below is settled. As the Fermi level rises through the gap, the defect's charge goes from +6 to +5, then +3, then +2, then +1, then 0. (+6/+5) lies 0.36 eV above the valence-band top and 3.23 eV below the conduction-band bottom. (+5/+3) lies 2.01 eV above the valence-band top and 1.59 eV below the conduction-band bottom. It takes more than one electron at once (negative U), and there the charge +4 lies 0.63 eV higher. (+3/+2) lies 2.38 eV above the valence-band top and 1.21 eV below the conduction-band bottom. (+2/+1) isn't settled: at a charge of +1, its electron might trap itself in so polar a crystal, and no distortion that would trap it was calculated. (+1/0) isn't settled: at a charge of +1, its electron might trap itself in so polar a crystal, and no distortion that would trap it was calculated. It isn't known whether the defect can turn negative.", "At a charge of +3, with one unpaired electron and 80% of the atoms' spin on two W, it has 4 O at 1.81 to 2.02 Å. At a charge of +5, with one unpaired electron and 77% of the atoms' spin on one W, it has 4 O at 1.78 to 2.10 Å, and one P atom has moved 1.2 Å away from it. At a charge of +2, it has 4 O at 1.81 to 2.08 Å. At a charge of +6, it has 4 O at 1.76 to 2.07 Å, and one P atom has moved 1.2 Å away from it.", "Formation energy, not settled: 1.51 eV with the Fermi level in mid-gap (−7.84 eV at the valence-band top and 5.66 eV or less at the conduction-band bottom), under the conditions of growth that favour the defect most, with a chemical potential, counted from the element at 0 K, of −1.52 eV for W, in equilibrium with solid P₂O₅ from the Materials Project and solid WPO₅ from the Materials Project. Under the conditions that favour it least, it costs 5.28 eV more. Where the energy is below zero, the defect would form until it had moved the Fermi level.", "At a charge of +2 the defect can capture a hole from the valence-band top, which frees 2.38 eV. Its luminescence isn't settled, since its levels aren't, so these numbers are only for information. The atoms then move, by 2.3 amu^½ Å in mass-weighted distance, and give 0.64 eV to phonons, so the emission peaks at 1.74 eV. Of that relaxation, 0.35 eV is the correction for the cell's size, mostly for the ions' polarisation beyond it. The motion and its forces are only those within the cell. By the forces that set off that motion, the phonons' mean energy is 101 meV, and so the Huang–Rhys factor is 6.4. That makes the band 0.60 eV wide at half its height in the cold, and 0.61 eV at 300 K. The two states' parabolas cross 1.2 eV up, which is the classical barrier to capture without light. Any error in HSE06's gap passes into these energies.", "At a charge of +4 at least one starting structure didn't settle, or rearranged the whole cell, and is left out. Where W has a partly filled d or f shell, its levels are less sure, since r²SCAN misplaces such a shell. At a charge of +6 the correction for the cell's size is 7.4 eV. It takes the charge as a point, and hasn't been tested here at so high a charge, so what rests on that state is less sure than usual.", "These further numbers aren't settled. Another state at a charge of +4 isn't counted, since the whole cell rearranged. If it is counted, then by r²SCAN+rVV10's own states, at +6, +5, +4, +3 and +2, (+5/+4) lies 1.74 eV below the conduction-band bottom, and (+4/+3) lies 1.43 eV below the conduction-band bottom. With a calculated band mass of 1.1 free-electron masses, a hydrogen-like model would bind the electron at a charge of +1 by roughly 0.81 eV, though it doesn't hold for so tight an orbit."], "on_the_method": {"known_error": "This sort of defect wasn't checked systematically, but donors' levels deeper than 0.1 eV were 0.4 eV from measured ones on average, and anion vacancies' 0.6 eV; formation energies were 0.5 eV off for Schottky and Frenkel pairs, nearly all in halides, and a like calculation of neutral oxygen vacancies was 0.8 eV off."}}, "run_times": {"this_property": ["Our DFT code, r²SCAN single point (22 atoms, 48 k-points): 15 s on 4 vCPUs (AMD EPYC).", "Our DFT code, r²SCAN single point (22 atoms, 144 k-points): 9 s on 16 vCPUs (AMD EPYC).", "Our DFT code, r²SCAN single point with band energies, 2 runs (22 atoms, 48 k-points): 7 s (bands at 38 k-points) and 10 s (bands at 78 k-points) on 16 vCPUs (AMD EPYC).", "Our DFT code, HSE06 single point with band energies (22 atoms, 48 k-points, bands at 2 k-points): 2.2 min on 16 vCPUs (AMD EPYC).", "Our DFT code, r²SCAN single point with band energies (22 atoms, 100 k-points, bands at 4 k-points): 8 s on 16 vCPUs (AMD EPYC).", "Our DFT code, r²SCAN DFPT Γ-point phonons, permittivity and Born charges with their ground state (22 atoms, 72 k-points, further k-points of its own for the field's response): 71 s on 16 vCPUs (AMD EPYC).", "pydefect, finite-size charge corrections, 23 runs: 2 to 4 s each on 4 vCPUs (AMD EPYC), summing to 71 s.", "Its runs, timed or not, include those on the perfect crystal, and any on an element, but not those behind its hull of competing phases."]}}